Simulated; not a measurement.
{"formula": "Sr2AgN", "space_group": "Cmcm", "property": "Bader charges", "method": {"name": "r²SCAN, with Bader's analysis of the density", "program": "our DFT code", "known_error": "In our tests on over 100 crystals, our DFT code's and VASP's mean charges of an element differed by 0.01 e in the median, and by about 0.3 e at most, in perchlorates, where our DFT code's match a calculation with all the electrons."}, "notes": ["A Bader charge is not an oxidation state: in a salt it's usually smaller, and in an alloy it also counts how the atoms share the space.", "Our own script averages the atoms' charges, and gives any maximum of the density on a bond between two like atoms of a non-metal or metalloid to those atoms.", "Electrons between the atoms, as in an electride, count as an atom's unless the density has a maximum there."], "caution": "The crystal's structure or ground state is in some doubt; see the notes after the results.", "values": {"mean_charges_e": {"Sr": 1.36, "Ag": -0.77, "N": -1.95}, "mean_basin_volumes_Å3": {"Sr": 20.3, "Ag": 34.6, "N": 21.6}}, "structure": {"cell": {"a": 3.781, "b": 19.47, "c": 5.261}, "sites": [["Sr", "4c", 0, 0.1046, 0.25], ["Sr", "4c", 0, 0.2848, 0.25], ["Ag", "4c", 0, 0.4653, 0.25], ["N", "4c", 0, 0.6932, 0.25]], "relaxed_in": "r²SCAN", "starting_structure": "a calculated one from the Open Quantum Materials Database"}, "ground_state": {"method": "r²SCAN", "program": "our DFT code", "energy_above_hull_meV_per_atom": 10, "magnetic_order": "none"}, "notes_on_the_results": {"notes": ["The remaining notes are on the crystal's structure and ground state.", "The ground state's bands, in r²SCAN, touch or overlap only slightly, and that functional can close a real gap."]}, "run_times": {"this_property": ["Our DFT code, r²SCAN single point with Bader charges (8 atoms, 450 k-points): 16 s on 4 vCPUs (AMD EPYC)."]}}